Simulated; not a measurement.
{"formula": "Cu2Ta4O11", "space_group": "C2/c", "property": "orbital make-up of the electronic states", "method": {"name": "r²SCAN, with Löwdin's projections of the states", "program": "our DFT code", "known_error": "In our tests on 61 crystals, our DFT code and VASP agreed within 0.05 eV on a centre and 1 point on a share nine times in ten, but another choice of orbitals often changes a share by 10 to 60% of itself, and typically moves a centre by 0.1 eV, or by 0.3 for an early metal's d and 0.7 for a metal's p."}, "notes": ["Our DFT code projects the states on free atoms' orbitals, made orthogonal by Löwdin's method, and our own script averages over energy, so counts and shares are approximate.", "A shell's centre is the mean energy of the middle 80% of its filled states, over all its element's atoms, and its marks are the means around their 10% and 90% points. Its count includes its share of the bonds, so a formally empty shell has one too.", "What a shell has below the lowest energy that is counted, as in the 2s bands of N, O and F, is left out, so its count can be short.", "Energies are from the valence-band top, and states are counted down to −12 eV. A shell may have gaps between its marks, so its centre is a mean and needn't be a level. Weight in a distant band can pull a mark far out, and the centre too.", "The shares of the highest filled and the lowest empty state are means over any states that are degenerate with them. Those within 0.3 eV can differ, since a flatter band nearby can outweigh that state.", "The rest of the states lies in shells that aren't named, such as most elements' outer s, or in no orbital, as between the atoms. Most metals' empty p shells aren't projected on, so their neighbours' counts and shares take in part of that weight.", "These states are calculated without spin–orbit coupling, which would split Ta 5d.", "The remaining notes are on the crystal's structure and ground state.", "r²SCAN binds monovalent Cu in oxides too weakly against divalent Cu and the metal, by about 0.1 eV for each Cu atom in our test against measurement. So it makes Cu₂O unstable against CuO and Cu, though the real one is stable.", "r²SCAN puts Cu's and Ag's filled d levels too high, so such a compound's gap is typically 0.8 to 1.5 eV too narrow, and can close."], "structure": {"cell": {"a": 10.814, "b": 6.196, "c": 12.961, "beta": 106.21}, "sites": [["Cu", "4a", 0, 0, 0], ["Cu", "4b", 0, 0.5, 0], ["Ta", "4c", 0.25, 0.25, 0], ["Ta", "4e", 0, 0.6013, 0.25], ["Ta", "8f", 0.1814, 0.0568, 0.2515], ["O", "4e", 0, -0.0155, 0.25], ["O", "8f", 0.0813, 0.3669, 0.9078], ["O", "8f", 0.1228, 0.3603, 0.2502], ["O", "8f", 0.1571, 0.2638, 0.7225], ["O", "8f", 0.159, 0.0835, 0.09], ["O", "8f", 0.2351, 0.008, 0.9014]], "relaxed_in": "r²SCAN", "starting_structure": "a calculated one from the Materials Project"}, "values": {"filled_shells": {"Cu 3d": {"electrons_per_atom": 9.7, "centre_eV": -1.17, "lower_mark_eV": -3.0, "upper_mark_eV": -0.7}, "Ta 5d": {"electrons_per_atom": 2.3, "centre_eV": -6.01, "lower_mark_eV": -7.7, "upper_mark_eV": -3.3}, "O 2p": {"electrons_per_atom": 4.9, "centre_eV": -4.78, "lower_mark_eV": -7.3, "upper_mark_eV": -2.7}}, "shares_within_0.3_eV_of_the_valence_band_top_percent": {"Cu 3d": 72, "O 2p": 14, "Ta 5d": 3, "the rest": 10}, "shares_within_0.3_eV_of_the_conduction_band_bottom_percent": {"Ta 5d": 85, "O 2p": 10, "Cu 3d": 1, "the rest": 4}, "shares_of_the_highest_filled_state_percent": {"Cu 3d": 70, "O 2p": 20, "Ta 5d": 1, "the rest": 10}, "shares_of_the_lowest_empty_state_percent": {"Ta 5d": 88, "O 2p": 10, "the rest": 2}}, "ground_state": {"method": "r²SCAN", "program": "our DFT code", "energy_above_hull_meV_per_atom": 34, "magnetic_order": "none"}, "run_times": {"this_property": ["Our DFT code, r²SCAN single point with density of states (34 atoms, 5×5×5 k-mesh, 11×11×11 k-mesh for the density of states): 3.5 min on 16 vCPUs (AMD EPYC)."]}}